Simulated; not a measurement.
{"formula": "BaZnPF", "space_group": "P4/nmm", "property": "Raman spectrum", "method": {"name": "harmonic modes at Γ, from force constants, Born charges and Raman tensors by perturbation theory in r²SCAN, with Placzek's formula for a powder's areas at 532 nm and 300 K, off resonance", "program": "The DFT code, with our own scripts for the modes, their symmetries and their areas", "known_error": "In our tests on 40 insulators, half of 110 measured Raman lines were met within 1.4%, and nine in ten within 7%; the line of largest area was the one that is measured strongest in 8 of 10 crystals (whose spectra we took from memory), and no efficiency was set against a measured one."}, "notes": ["Strongest means of largest area. Widths aren't calculated, and a narrow line may stand taller.", "Only a few kinds of bond are examined in naming a mode's motion, so it may also stretch others."], "caution": "Some of these results are doubtful; see the notes after them.", "values": {"lines_allowed_by_symmetry": 8, "strongest_line_cm-1": 211, "strongest_line_percent_of_area": 26, "strongest_line_efficiency_1e-9_per_cm_per_sr": 270, "total_efficiency_1e-9_per_cm_per_sr": 1100, "lines": [{"frequency_cm-1": 82, "symmetry": "Eg", "area_percent_of_strongest": 5, "kinetic_energy_and_motion": "Ba 93%"}, {"frequency_cm-1": 115, "symmetry": "Eg", "area_percent_of_strongest": 90, "kinetic_energy_and_motion": "Zn 73%, P 23%"}, {"frequency_cm-1": 130, "symmetry": "B1g", "area_percent_of_strongest": 60, "kinetic_energy_and_motion": "Zn 100%"}, {"frequency_cm-1": 145, "symmetry": "A1g", "area_percent_of_strongest": 34, "kinetic_energy_and_motion": "Ba 99%"}, {"frequency_cm-1": 211, "symmetry": "B1g", "area_percent_of_strongest": 100, "kinetic_energy_and_motion": "F 100%; stretches Ba–F"}, {"frequency_cm-1": 222, "symmetry": "Eg", "area_percent_of_strongest": 83, "kinetic_energy_and_motion": "P 74%, Zn 25%; stretches Zn–P"}, {"frequency_cm-1": 274, "symmetry": "Eg", "area_percent_of_strongest": 12, "kinetic_energy_and_motion": "F 98%; stretches Ba–F"}, {"frequency_cm-1": 288, "symmetry": "A1g", "area_percent_of_strongest": 6, "kinetic_energy_and_motion": "P 99%; stretches Zn–P"}], "optical_modes_by_where_symmetry_allows_them": {"Raman": "2A1g + 2B1g + 4Eg", "infrared": "3A2u + 3Eu"}, "mean_electronic_permittivity": 6.39}, "structure": {"origin_choice": 2, "cell": {"a": 4.141, "c": 9.497}, "sites": [["Ba", "2c", 0.25, 0.25, 0.3312], ["Zn", "2a", 0.75, 0.25, 0], ["P", "2c", 0.25, 0.25, 0.8531], ["F", "2b", 0.75, 0.25, 0.5]], "relaxed_in": "r²SCAN", "starting_structure": "a measured one from the Crystallography Open Database"}, "ground_state": {"method": "r²SCAN", "program": "dft", "energy_above_hull_meV_per_atom": 0, "magnetic_order": "none"}, "notes_on_the_results": {"notes": ["The line at 115 cm⁻¹ is 90% as strong as the strongest, so a small error could make them change places.", "In the vibration at 211 cm⁻¹, with the largest move of an atom taken as 0.1 Å, the first-order changes of length include −0.06 to +0.06 Å for Ba–F (2.62 Å long).", "With a least direct gap of only 0.72 eV in r²SCAN, the Raman strengths are rough, and in our test a gap of 1.2 eV gave ZnO the wrong strongest line. They grow fast as a gap narrows, so any error in the gap shows in them, and a laser of 2.33 eV that is near the real gap, or above it, gives other strengths, by resonance.", "A separate calculation of its harmonic spectrum, by frozen waves, found no imaginary mode at its own wavevectors.", "The remaining notes are on the crystal's structure and ground state.", "At its size, the gap in r²SCAN is typically 20 to 40% too narrow, by our tests, and can be under half the real one."]}, "run_times": {"this_property": ["r²SCAN DFPT Γ-point phonons, permittivity and Born charges with their ground state (8 atoms, 256 k-points, further k-points of its own for the field's response): 48 s on 16 vCPUs (AMD EPYC).", "r²SCAN DFPT Raman tensors and χ⁽²⁾ with their ground state (8 atoms, 108 k-points, 845-point k-mesh for the density and further k-points of its own for the field's response): 3.5 min on 16 vCPUs (AMD EPYC).", "Together these used 69 vCPU-minutes."]}}